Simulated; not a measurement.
{"formula": "CaV4O8", "space_group": "Cm", "property": "band gap and magnetic moments under pressure", "method": {"name": "r²SCAN+U (U = 1 eV on V), from cells of slightly less and more volume with the shape and atoms relaxed, at 0 K", "program": "dft", "known_error": "In our tests of r²SCAN on nine mostly stiff crystals without moments, the gap's dE/d ln V was on average 1.0 eV from the measured one and its dE/dP 7 meV per GPa, though a soft crystal's error per GPa can be many times that, and those tests say nothing of a magnet's slopes."}, "notes": ["The remaining notes are on the crystal's structure and ground state.", "In our tests on oxides, the gap in r²SCAN with a U missed measured ones by 0.5 eV on average, and was about as often too wide as too narrow.", "r²SCAN+U can choose the wrong magnetic order, or give one to a crystal that really has none."], "caution": "The crystal's structure or ground state is in some doubt; see the notes after the results.", "structure": {"cell": {"a": 13.372, "b": 3.05, "c": 9.627, "beta": 132.2}, "sites": [["Ca", "2a", 0, 0, 0], ["V", "2a", 0.0711, 0, 0.7315], ["V", "2a", 0.2614, 0, 0.4063], ["V", "2a", 0.576, 0, 0.421], ["V", "2a", 0.7708, 0, 0.0886], ["O", "2a", 0.2099, 0, 0.5372], ["O", "2a", 0.2714, 0, 0.9575], ["O", "2a", 0.2433, 0, 0.1955], ["O", "2a", 0.5843, 0, 0.6204], ["O", "2a", 0.5657, 0, 0.8818], ["O", "2a", 0.6105, 0, 0.247], ["O", "2a", 0.8758, 0, 0.529], ["O", "2a", 0.9507, 0, 0.282]], "relaxed_in": "r²SCAN+U (U = 1 eV on V)", "starting_structure": "a calculated one from the Materials Project"}, "values": {"gap_slope_with_pressure_meV_per_GPa": null, "gap_slope_with_log_volume_eV": null, "least_direct_gap_slope_with_log_volume_eV": null, "log_moment_slope_with_log_volume": null, "hydrostatic_bulk_modulus_GPa": null}, "ground_state": {"method": "r²SCAN+U", "program": "dft", "energy_above_hull_meV_per_atom": 99, "band_gap_eV": 0.37, "magnetic_order": "antiferromagnetic", "kind_of_order_is_decided_in_this_method": false}, "notes_on_the_results": {"notes": ["Under pressure the structure rearranges, with atoms moving by up to 0.07 Å, so the numbers that follow may be far off, and don't count as results. With 1% less and more volume (steps of 0.01 in ln V), and the shape and atoms relaxed, in the same magnetic order, the pressure changes by +0.31 and −0.41 GPa, which is a bulk modulus of 35.9 GPa. Each 1% of volume changes a by 1.14%, b by 0.12% and c by 0.06%, and the angles too. The r²SCAN+U gap changes by +18 meV when squeezed and by −14 meV when stretched. Those make no single slope. The squeezed side alone gives a dE/d ln V of −1.83 eV and the stretched side −1.37, and neither counts as a result. The least direct gap changes by +4 meV when squeezed and by −3 meV when stretched, so its dE/d ln V is −0.37 eV and its dE/dP is 10.2 meV per GPa. The integral of the spin density's size, which is 0.52 μB per atom, changes by −0.16% when squeezed and by +0.14% when stretched, so d ln m/d ln V is 0.15.", "The remaining notes are on the crystal's structure and ground state.", "The crystal's relaxation moved far from the starting structure."]}, "run_times": {"this_property": ["r²SCAN+U relaxation in a fixed cell, 9 runs (26 atoms, 150 k-points, spin-polarised): from 89 s (4 steps) to 3.0 min (7 steps) on 16 vCPUs (AMD EPYC), summing to 18 min.", "r²SCAN+U single point with band energies, 3 runs (26 atoms, 150 k-points, bands at 37 k-points, spin-polarised): 49 to 75 s each on 16 vCPUs (AMD EPYC), summing to 3.2 min.", "Together these used 5.7 vCPU-hours."]}}